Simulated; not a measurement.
{"material": "W2N", "structure_type": "fcc metal with ordered N in half of its octahedral holes", "space_group": "I4_1/amd (141)", "method": "Plane-wave PAW DFT, on a perfect, fully ordered crystal. r²SCAN, PBEsol and RPBE each relaxed it at 0 K within its space group, and searched its primitive cell for a lower electronic or magnetic state. Each keeps its own lattice. The main method is r²SCAN, whose lattice and moments any further method takes, with no such search. Spin–orbit coupling is left out unless it's named. The linearised Boltzmann equation was solved with harmonic phonons and their couplings from density-functional perturbation theory. It leaves out thermal expansion, anharmonicity, defects, and scattering by other electrons or by spins. A mean resistivity is that of the mean conductivity. A mean free path is the Fermi surface's ρλ over the resistivity, unless it's weighted by the current.", "lab_check": "This method missed its lab check. At room temperature the main method differed from the measured phonon-limited resistivities of 10 compounds by a factor of 1.6 on average (7 too low). Studies of one compound can differ by 70%. It differed from 16 less certain values, most of which include defects' resistance, by a factor of 1.9 on average (15 too low).", "conventional_cell_by_method": {"r²SCAN": {"a_A": 4.2883, "c_A": 7.8582}, "PBEsol": {"a_A": 4.2499, "c_A": 7.9092}, "RPBE": {"a_A": 4.3128, "c_A": 7.9902}}, "primitive_cell_in_r²SCAN": {"vectors_A": [[-2.1442, 2.1442, 3.9291], [2.1442, -2.1442, 3.9291], [2.1442, 2.1442, -3.9291]], "fractional_sites": [["W", 0.2682, 0.2682, 0.0], ["W", 0.0182, 0.5182, 0.5], ["W", 0.4818, 0.9818, 0.5], ["W", 0.7318, 0.7318, 0.0], ["N", 0.0, 0.0, 0.0], ["N", 0.75, 0.25, 0.5]]}, "doubts": ["Some of these results are doubtful; see the notes after them."], "no_result_at_295_K": {"r²SCAN": "Its harmonic phonons have imaginary modes, of up to 6.3i meV, beside which the resistivity has no converged value. With any such modes left out, the bulk's mean came to 70.4 µΩ cm at 295 K, which may be far off.", "PBEsol": "Its harmonic phonons have imaginary modes, of up to 5.7i meV, beside which the resistivity has no converged value. With any such modes left out, the bulk's mean came to 81.4 µΩ cm at 295 K, which may be far off.", "RPBE": "Its harmonic phonons have imaginary modes, of up to 6.8i meV, beside which the resistivity has no converged value. With any such modes left out, the bulk's mean came to 82.7 µΩ cm at 295 K, which may be far off.", "r²SCAN with spin–orbit coupling": "Its harmonic phonons have imaginary modes, of up to 7i meV, beside which the resistivity has no converged value. With any such modes left out, the bulk's mean came to 87.1 µΩ cm at 295 K, which may be far off."}, "no_result_at_373_K": {"r²SCAN": "Its harmonic phonons have imaginary modes, of up to 6.2i meV, beside which the resistivity has no converged value. With any such modes left out, the bulk's mean came to 89.7 µΩ cm at 373 K, which may be far off.", "PBEsol": "Its harmonic phonons have imaginary modes, of up to 5.6i meV, beside which the resistivity has no converged value. With any such modes left out, the bulk's mean came to 101 µΩ cm at 373 K, which may be far off.", "RPBE": "Its harmonic phonons have imaginary modes, of up to 6.7i meV, beside which the resistivity has no converged value. With any such modes left out, the bulk's mean came to 106 µΩ cm at 373 K, which may be far off.", "r²SCAN with spin–orbit coupling": "Its harmonic phonons have imaginary modes, of up to 6.9i meV, beside which the resistivity has no converged value. With any such modes left out, the bulk's mean came to 111 µΩ cm at 373 K, which may be far off."}, "no_result_at_673_K": {"r²SCAN": "Its harmonic phonons have imaginary modes, of up to 5.9i meV, beside which the resistivity has no converged value. With any such modes left out, the bulk's mean came to 165 µΩ cm at 673 K, which may be far off.", "PBEsol": "Its harmonic phonons have imaginary modes, of up to 4.7i meV, beside which the resistivity has no converged value. With any such modes left out, the bulk's mean came to 176 µΩ cm at 673 K, which may be far off.", "RPBE": "Its harmonic phonons have imaginary modes, of up to 6.3i meV, beside which the resistivity has no converged value. With any such modes left out, the bulk's mean came to 197 µΩ cm at 673 K, which may be far off.", "r²SCAN with spin–orbit coupling": "Its harmonic phonons have imaginary modes, of up to 6.5i meV, beside which the resistivity has no converged value. With any such modes left out, the bulk's mean came to 202 µΩ cm at 673 K, which may be far off."}, "notes_on_the_results": {"doubts": ["In r²SCAN, PBEsol, RPBE and r²SCAN with spin–orbit coupling the program warned that its phonons hadn't converged with their meshes.", "Its lattice has imaginary harmonic phonons at 295 K in r²SCAN, PBEsol, RPBE and r²SCAN with spin–orbit coupling, of up to 7i meV. Whether the real crystal keeps this structure wasn't calculated."]}, "run_times": ["r²SCAN relaxation of the crystal, with a search for lower electronic states, in the DFT code (6 atoms): 276 s on 16 vCPUs (AMD EPYC).", "PBEsol relaxation of the crystal, with a search for lower electronic states, in the DFT code (6 atoms): 237 s on 16 vCPUs (AMD EPYC).", "RPBE relaxation of the crystal, with a search for lower electronic states, in the DFT code (6 atoms): 215 s on 16 vCPUs (AMD EPYC).", "r²SCAN phonons and phonon-limited resistivity, in the DFT code, 3 runs (6 atoms): 1,928 to 11,152 s each on 32 vCPUs (AMD EPYC).", "PBEsol phonons and phonon-limited resistivity, in the DFT code, 2 runs (6 atoms): 913 to 1,404 s each on 32 vCPUs (AMD EPYC, Intel Xeon).", "RPBE phonons and phonon-limited resistivity, in the DFT code, 2 runs (6 atoms): 1,041 to 1,050 s each on 32 vCPUs (AMD EPYC).", "r²SCAN with spin–orbit coupling phonons and phonon-limited resistivity, in the DFT code, 2 runs (6 atoms): 16,504 to 16,570 s each on 32 vCPUs (AMD EPYC)."]}